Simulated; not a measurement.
{"formula": "ThSn2O6", "space_group": "C2/m", "property": "relaxed structure and formation energy", "method": {"name": "r²SCAN", "program": "our DFT code", "known_error": "On oxides and halides in our tests, it missed measured formation enthalpies by 0.07 eV per atom and volumes by 1% on average. Its competing phases and elements may have used any of our builds. Put on one zero, their energies agreed within 0.13 meV per atom in nine of ten, but about one magnetic run in fifty ended in another state."}, "notes": ["A learned potential took the relaxation's first steps, and DFT finished it. No distortion of lower symmetry was looked for, except any that an order of spins or orbitals brings, so the crystal may be unstable against one.", "The values with spin–orbit coupling rest on a further run, with no atom moved. All the others leave it out. In our tests on ThN and ThTe, the coupling raised the formation energy by 0.01 eV per atom in our DFT code, but by 0.06 and 0.03 in VASP.", "The hull is built from a list of measured and predicted phases of these elements, in the same method. Most of those were relaxed by a learned potential and then loosely by DFT, which in a few left the potential's cell as it was.", "In our tests the cohesive energies of Th to Cm missed by up to 1 eV per atom.", "A label such as O1 counts that element's sites, in the structure's order.", "The formation energy is relative to fcc Th, grey Sn and O₂ molecules.", "Our list of phases has no other structure of this formula, so none was compared.", "Thorium has no stable isotope, so this crystal is radioactive.", "The gap in r²SCAN is typically 20 to 30% too narrow, by our tests.", "With spin–orbit coupling a gap in r²SCAN is usually too narrow, so it needn't be nearer the real one than the gap without."], "values": {"formation_energy_eV_per_atom": -2.564, "energy_above_hull_meV_per_atom": 80, "cohesive_energy_eV_per_atom": 5.84, "band_gap_eV": 3.54, "gap_is_direct": false, "least_direct_gap_eV": 3.57, "density_g_per_cm3": 7.21, "volume_Å3_per_atom": 14.48, "magnetic_order": "none", "formation_energy_with_spin_orbit_eV_per_atom": -2.559, "band_gap_with_spin_orbit_eV": 3.4, "least_direct_gap_with_spin_orbit_eV": 3.4, "dimensions_of_bonding": 3, "is_polar": false, "nearest_neighbours_Å": {"Sn–O": 2.01, "Th–O": 2.35}, "neighbours": {"Th": "8 O (2 at 2.35, 4 at 2.38 and 2 at 2.90 Å)", "Sn": "6 O at 2.01 to 2.17 Å [SnO₆ octahedron, angles 76 to 105°]", "O1": "2 Sn at 2.03 and 2.08 Å (101° apart) and 1 Th at 2.35 Å", "O2": "3 Sn (2 at 2.06 and 1 at 2.17 Å) and 1 Th at 2.90 Å", "O3": "1 Sn at 2.01 Å and 2 Th at 2.38 Å"}, "shortest_distances_of_other_pairs_Å": {"Sn–Sn": 3.17, "Th–Sn": 3.74, "Th–Th": 3.96}, "lowest_mixture_of_other_formulas": [{"formula": "SnO2", "space_group": "P4_2/mnm", "share_of_atoms": 0.667, "formation_energy_eV_per_atom": -1.869, "structure_is_from": "the Materials Project"}, {"formula": "ThO2", "space_group": "Fm-3m", "share_of_atoms": 0.333, "formation_energy_eV_per_atom": -4.194, "structure_is_from": "the Materials Project"}], "energy_above_that_mixture_meV_per_atom": 80}, "structure": {"cell": {"a": 10.479, "b": 3.957, "c": 7.272, "beta": 120.22}, "sites": [["Th", "2a", 0, 0, 0], ["Sn", "4i", 0.174, 0, 0.602], ["O", "4i", 0.0195, 0, 0.6921], ["O", "4i", 0.2744, 0, 0.4039], ["O", "4i", 0.3541, 0, 0.894]], "relaxed_in": "r²SCAN", "before_relaxation": {"source": "a calculated one from the Open Quantum Materials Database", "space_group": "C2/m", "cell": {"a": 10.514, "b": 3.968, "c": 7.278, "beta": 120.58}, "sites": [["Th", "2a", 0, 0, 0], ["Sn", "4i", 0.1746, 0, 0.6056], ["O", "4i", 0.0189, 0, 0.692], ["O", "4i", 0.2689, 0, 0.3965], ["O", "4i", 0.3531, 0, 0.9029]]}}, "notes_on_the_results": {"notes": ["Through its 8 O, Th shares edges with 2 Th and 6 Sn, and corners with 2 Sn. Through its 6 O, Sn shares edges with 3 Th and 3 Sn, and corners with 1 Th and 2 Sn (Sn–O–Sn 148°).", "No moments survive from a start with parallel spins.", "The band gap is indirect, from a point near k = (0.01, 0.15, −0.46) to Γ. The least direct gap lies at Γ. Here k is in the reciprocal axes of the conventional cell."]}, "run_times": {"relaxation_and_ground_state": ["The learned potential PET-MAD, first guess at the structure, which DFT may not use (9 atoms): 13 s on 4 vCPUs (AMD EPYC).", "Our DFT code, r²SCAN single point, 3 runs (9 atoms): from 9 s (60 k-points) to 21 s (288 k-points) on 4 vCPUs (Intel Xeon), summing to 42 s.", "Our DFT code, r²SCAN relaxation (9 atoms, 72 k-points, 6 steps): 15 s on 4 vCPUs (Intel Xeon).", "Our DFT code, r²SCAN single point with band energies, 3 runs (9 atoms, 72 k-points): from 9 s (bands at 15 k-points) to 24 s (bands at 157 k-points) on 4 vCPUs (Intel Xeon), summing to 43 s.", "Our DFT code, r²SCAN+SOC single point with band energies, 2 runs (9 atoms, 60 k-points): 8 s (bands at 11 k-points) and 19 s (with a search for the band edges over many further k-points) on 16 vCPUs (Intel Xeon).", "Together these used 15 vCPU-minutes."]}}